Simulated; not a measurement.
{"formula": "Tl3Zn2CrF9", "space_group": "C2/m", "property": "relaxed structure and formation energy", "method": {"name": "r²SCAN+U (U = 1 eV on Cr)", "program": "our DFT code", "known_error": "On oxides and halides with a U in our tests, it missed measured formation enthalpies by 0.03 eV per atom and volumes by 1% on average. Its competing phases and elements may have used any of our builds. Put on one zero, their energies agreed within 0.13 meV per atom in nine of ten, but about one magnetic run in fifty ended in another state."}, "notes": ["A learned potential took the relaxation's first steps, and DFT finished it. No distortion of lower symmetry was looked for, except any that an order of spins or orbitals brings, so the crystal may be unstable against one.", "The values with spin–orbit coupling rest on a further run, with no atom moved and the spins started along c. All the others leave it out. In our tests on six compounds, our DFT code and VASP differed by 0.01 eV per atom on average in the coupling's effect on the formation energy.", "The hull is built from a list of measured and predicted phases of these elements, in the same method. Most of those were relaxed by a learned potential and then loosely by DFT, which in a few left the potential's cell as it was.", "The energies of the metals with a U, and of O₂, F₂ and Cl₂, each have a shift that is fitted to measured formation enthalpies.", "In our tests on fluorides of Cr and Co, the method favoured the metal's higher valence by about 0.2 eV per metal atom, which bears on the energy above the hull.", "A label such as Tl1 counts that element's sites, in the structure's order.", "The formation energy is relative to hcp Tl, hcp Zn, Cr's fitted energy and F₂'s fitted energy.", "Our list of phases has no other structure of this formula, so none was compared.", "In our tests on five chlorides and bromides, the gap in r²SCAN with a U was up to 1.5 eV too narrow. We have tested no fluoride, whose gap may be several eV too narrow.", "r²SCAN+U can choose the wrong magnetic order, or give one to a crystal that really has none.", "With a U, an order of the d orbitals can distort a crystal far more than it really does."], "caution": "Some of these results are doubtful; see the notes after them.", "structure": {"cell": {"a": 10.36, "b": 5.781, "c": 7.232, "beta": 92.95}, "sites": [["Tl", "2a", 0, 0, 0], ["Tl", "4i", 0.3284, 0, 0.6673], ["Zn", "4i", 0.3378, 0, 0.1616], ["Cr", "2c", 0, 0, 0.5], ["F", "2b", 0, 0.5, 0], ["F", "4e", 0.25, 0.25, 0], ["F", "4i", 0.1879, 0, 0.3233], ["F", "8j", 0.0743, 0.2472, 0.6702]], "relaxed_in": "r²SCAN+U (U = 1 eV on Cr)", "before_relaxation": {"source": "a calculated one from the Alexandria database", "space_group": "P-3m1", "cell": {"a": 5.978, "c": 7.321}, "sites": [["Tl", "1a", 0, 0, 0], ["Tl", "2d", "1/3", "2/3", 0.3307], ["Zn", "2d", "1/3", "2/3", 0.835], ["Cr", "1b", 0, 0, 0.5], ["F", "3e", 0.5, 0, 0], ["F", "6i", 0.168, 0.832, 0.6683]]}}, "values": {"formation_energy_eV_per_atom": -2.376, "energy_above_hull_meV_per_atom": 27, "band_gap_eV": 1.51, "gap_is_direct": false, "least_direct_gap_eV": 1.72, "density_g_per_cm3": 7.42, "volume_Å3_per_atom": 14.42, "magnetic_order": "ferromagnetic", "kind_of_order_is_decided_in_this_method": false, "net_moment_μB_per_formula_unit": 4.0, "formation_energy_with_spin_orbit_eV_per_atom": -2.336, "band_gap_with_spin_orbit_eV": 1.42, "dimensions_of_bonding": 3, "is_polar": false, "nearest_neighbours_Å": {"Zn–F": 1.99, "Cr–F": 2.01, "Tl–F": 2.82}, "neighbours": {"Tl1 and Tl2": "12 F at 2.82 to 3.06 Å [TlF₁₂ cuboctahedron]", "Zn": "6 F at 1.99 to 2.10 Å [ZnF₆ octahedron]", "Cr": "6 F (4 at 2.01 and 2 at 2.38 Å) [CrF₆ octahedron, uneven bonds]", "F1 and F2": "2 Zn at 2.04 to 2.10 Å (180° apart) and 4 Tl at 2.89 to 2.97 Å", "F3": "1 Zn at 1.99 Å, 1 Cr at 2.38 Å (Zn–F–Cr 176°) and 4 Tl (1 at 2.82, 2 at 2.90 and 1 at 2.96 Å)", "F4": "1 Cr at 2.01 Å, 1 Zn at 2.08 Å (Cr–F–Zn 176°) and 4 Tl at 2.92 to 3.06 Å"}, "shortest_distances_of_other_pairs_Å": {"Tl–Cr": 3.55, "Tl–Zn": 3.57}, "lowest_mixture_of_other_formulas": [{"formula": "TlZnF3", "space_group": "Pm-3m", "share_of_atoms": 0.506, "formation_energy_eV_per_atom": -2.36, "structure_is_from": "the Materials Project"}, {"formula": "TlCrF4", "space_group": "C2/c", "share_of_atoms": 0.311, "formation_energy_eV_per_atom": -2.726, "structure_is_by_analogy": true}, {"formula": "Tl3CrF6", "space_group": "P2_1/c", "share_of_atoms": 0.148, "formation_energy_eV_per_atom": -2.423, "structure_is_by_analogy": true}, {"formula": "Zn13Tl", "space_group": "Fm-3c", "share_of_atoms": 0.035, "formation_energy_eV_per_atom": -0.014, "structure_is_from": "Alexandria"}], "energy_above_that_mixture_meV_per_atom": 27}, "notes_on_the_results": {"notes": ["Another state ties with parallel spins, which are shown by convention.", "The crystal's relaxation began in space group P-3m1 with 15 atoms in the primitive cell, and didn't keep that symmetry.", "Through its 12 F, Tl1 shares faces with 6 Tl, 6 Zn and 2 Cr, and corners with 12 Tl. Through its 12 F, Tl2 shares faces with 6 Tl, 5 Zn and 3 Cr, and corners with 12 Tl. Through its 6 F, Zn shares faces with 8 Tl, and corners with 3 Zn (Zn–F–Zn 180°) and 3 Cr. Through its 6 F, Cr shares faces with 8 Tl, and corners with 6 Zn.", "The magnetic order is undecided, since the lowest states are too close to rank with confidence.", "The gap depends on the order: in r²SCAN+U and on the same k-points, another state, with opposed spins and no net moment, has a gap that is 0.08 eV wider.", "Occupations of the d shells' natural orbitals, out of 1 for each spin, with U = 1 eV on Cr: Cr, majority 0.99 × 3, 0.95, 0.17 and minority 0.12, 0.07, 0.05, 0.04 × 2.", "The electrons with a U may settle in several states, and this is the lowest that a search found in this cell. The orbitals with a U have less symmetry than the starting structure, and the atoms were free to follow.", "The band gap is indirect, from the zone-boundary point k = (0, 0, 0.5) to the zone-boundary point k = (0.5, 0.5, −0.5). Both edges of the gap belong to the majority spin. The least direct gap within one spin lies at the zone-boundary point k = (0.5, 0.5, −0.5). Here k is in the reciprocal axes of the conventional cell."]}, "run_times": {"relaxation_and_ground_state": ["The learned potential PET-OMat, first guess at the structure, which DFT may not use (15 atoms): 14 s on 4 vCPUs (AMD EPYC).", "Our DFT code, r²SCAN+U single point (15 atoms, 4×4×4 k-mesh, spin-polarised): 41 s on 4 vCPUs (Intel Xeon).", "Our DFT code, r²SCAN+U search for the lowest filling of the orbitals, 3 runs (15 atoms, 18 k-points, spin-polarised, light settings): 18 s to 2.0 min each on 4 vCPUs (Intel Xeon), summing to 2.7 min.", "Our DFT code, r²SCAN+U single point, 13 runs (15 atoms, spin-polarised): from 18 s (48 k-points) to 35 s (4×4×4 k-mesh) on 4 vCPUs (Intel Xeon), summing to 5.3 min.", "Our DFT code, r²SCAN+U single point, 5 runs (30 atoms, spin-polarised, light settings): from 7 s (25 k-points) to 15 s (24 k-points) on 16 vCPUs, summing to 55 s.", "Our DFT code, r²SCAN+U relaxation, 6 runs (spin-polarised): from 15 s (15 atoms, 48 k-points, 8 steps) to 38 s (30 atoms, 120 k-points, 2 steps) on 16 vCPUs (Intel Xeon), summing to 2.6 min.", "Our DFT code, r²SCAN+U single point with band energies, 3 runs (15 atoms, 240 k-points, spin-polarised): from 34 s (bands at 58 k-points) to 47 s (bands at 34 k-points) on 16 vCPUs (Intel Xeon), summing to 1.9 min.", "Our DFT code, r²SCAN+U single point with band energies (15 atoms, 36 k-points, bands at 16 k-points, spin-polarised): 31 s on 4 vCPUs (Intel Xeon).", "Our DFT code, r²SCAN+U+SOC single point with band energies (15 atoms, 36 k-points, bands at 16 k-points): 24 s on 16 vCPUs (Intel Xeon).", "Together these used 2.2 vCPU-hours."]}}